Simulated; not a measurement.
{"series": "Core levels after adsorption of the monoaminosilanes on Ir(111), with a quarter layer of O in fcc hollows (2×2)", "what_changes": "the amino group", "about": "These values are gathered from the members' own records, and the series may have further members that aren't given here. A pair of members is compared in the methods that have both. The methods disagree on it if two put it in opposite orders, each by more than any stated margin, and it's otherwise too close to tell if one is within that margin. Signs are counted likewise. A percentage is null where the mean size is within the margin. Agreement between methods doesn't show that they're right.", "quantities": [{"quantity": "Si 2p3/2 binding energy from the Fermi level, in eV", "methods_and_checks": ["Plane-wave PAW DFT in VASP 6.6.1, as the difference of total energies with and without a core hole, corrected on a surface for the hole's periodic images. Each functional takes the same structure, which r²SCAN+rVV10 in our DFT code relaxed, mostly from a learned potential's proposal. Each element's binding energies are tied to one measured line, so the functionals' agreement on their size shows little, and it's their changes between members that test them. The runs have a frozen core, and on our test molecules r²SCAN's 2p shifts of Al, Si, P and S were on average 6 to 7% larger than all-electron PySCF's, by up to 0.6 eV, and some metals' were off by as large a share or more. A small shift whose initial- and final-state parts nearly cancel can be off by a larger one. A member with unlike atoms of an element gives the sort that its note names. Unless the quantity names an element, that atom can be of another element from one member to the next, as the one that binds comes first. Outside metals each face has its own zero, its vacuum level, so a change of binding energy between faces includes that of their potentials, and spectra wouldn't show it as it stands. Members can differ in their site and coverage, and their own records have the known errors."], "members": [{"member": "SiH3(NMe2)", "note": "2p3/2 of Si in SiH3(NMe2), bonded to 3 H and N; its sort is unchecked against measurements", "r²SCAN": 100.61, "RPBE": 100.68, "PBEsol": 100.56}, {"member": "SiH3(NEt2)", "note": "2p3/2 of Si in SiH3(NEt2), bonded to 3 H and N; its sort is unchecked against measurements", "r²SCAN": 100.7, "RPBE": 100.76, "PBEsol": 100.64}, {"member": "SiH3(NSi2H6)", "note": "2p3/2 of Si in SiH3(NSi2H6), bonded to 3 H and N; its sort is unchecked against measurements", "r²SCAN": 100.56, "RPBE": 100.6, "PBEsol": 100.49}], "agreement": {"margin": 0.1, "all methods": {"on_each_member's_sign": {"agree": 3, "disagree": 0}, "on_each_pair's_order": {"agree": 1, "disagree": 0, "too_close_to_tell": 2}}, "RPBE against r²SCAN": {"on_each_member's_sign": {"agree": 3, "disagree": 0}, "on_each_pair's_order": {"agree": 1, "disagree": 0, "too_close_to_tell": 2}, "mean_difference": 0.0567, "mean_absolute_difference_as_percent_of_the_mean_size": 0.1, "mean_absolute_difference_in_changes_between_members_as_percent_of_their_mean_size": null}, "PBEsol against r²SCAN": {"on_each_member's_sign": {"agree": 3, "disagree": 0}, "on_each_pair's_order": {"agree": 1, "disagree": 0, "too_close_to_tell": 2}, "mean_difference": -0.06, "mean_absolute_difference_as_percent_of_the_mean_size": 0.1, "mean_absolute_difference_in_changes_between_members_as_percent_of_their_mean_size": null}}}, {"quantity": "shift of the named atom's line from the free molecule's, in eV", "methods_and_checks": ["Plane-wave PAW DFT in VASP 6.6.1, as the difference of total energies with and without a core hole, corrected on a surface for the hole's periodic images. Each functional takes the same structure, which r²SCAN+rVV10 in our DFT code relaxed, mostly from a learned potential's proposal. Each element's binding energies are tied to one measured line, so the functionals' agreement on their size shows little, and it's their changes between members that test them. The runs have a frozen core, and on our test molecules r²SCAN's 2p shifts of Al, Si, P and S were on average 6 to 7% larger than all-electron PySCF's, by up to 0.6 eV, and some metals' were off by as large a share or more. A small shift whose initial- and final-state parts nearly cancel can be off by a larger one. A member with unlike atoms of an element gives the sort that its note names. Unless the quantity names an element, that atom can be of another element from one member to the next, as the one that binds comes first. Outside metals each face has its own zero, its vacuum level, so a change of binding energy between faces includes that of their potentials, and spectra wouldn't show it as it stands. Members can differ in their site and coverage, and their own records have the known errors."], "members": [{"member": "SiH3(NMe2)", "note": "2p3/2 of Si in SiH3(NMe2), bonded to 3 H and N; counted from free SiH3(NMe2)'s Si bonded to 3 H and N; its sort is unchecked against measurements", "r²SCAN": -0.39, "RPBE": -0.51, "PBEsol": -0.38}, {"member": "SiH3(NEt2)", "note": "2p3/2 of Si in SiH3(NEt2), bonded to 3 H and N; counted from free SiH3(NEt2)'s Si bonded to 3 H and N; its sort is unchecked against measurements", "r²SCAN": -0.14, "RPBE": -0.25, "PBEsol": -0.14}, {"member": "SiH3(NSi2H6)", "note": "2p3/2 of Si in SiH3(NSi2H6), bonded to 3 H and N; counted from free SiH3(NSi2H6)'s Si bonded to 3 H and N; its sort is unchecked against measurements", "r²SCAN": -0.88, "RPBE": -1.01, "PBEsol": -0.88}], "agreement": {"margin": 0.1, "all methods": {"on_each_member's_sign": {"agree": 3, "disagree": 0}, "on_each_pair's_order": {"agree": 3, "disagree": 0}}, "RPBE against r²SCAN": {"on_each_member's_sign": {"agree": 3, "disagree": 0}, "on_each_pair's_order": {"agree": 3, "disagree": 0}, "mean_difference": -0.12, "mean_absolute_difference_as_percent_of_the_mean_size": 25.5, "mean_absolute_difference_in_changes_between_members_as_percent_of_their_mean_size": 2.7}, "PBEsol against r²SCAN": {"on_each_member's_sign": {"agree": 3, "disagree": 0}, "on_each_pair's_order": {"agree": 3, "disagree": 0}, "mean_difference": 0.00333, "mean_absolute_difference_as_percent_of_the_mean_size": 0.7, "mean_absolute_difference_in_changes_between_members_as_percent_of_their_mean_size": 1.4}}}, {"quantity": "N 1s binding energy from the Fermi level, in eV", "methods_and_checks": ["Plane-wave PAW DFT in VASP 6.6.1, as the difference of total energies with and without a core hole, corrected on a surface for the hole's periodic images. Each functional takes the same structure, which r²SCAN+rVV10 in our DFT code relaxed, mostly from a learned potential's proposal. Each element's binding energies are tied to one measured line, so the functionals' agreement on their size shows little, and it's their changes between members that test them. The runs have a frozen core, and on our test molecules r²SCAN's 2p shifts of Al, Si, P and S were on average 6 to 7% larger than all-electron PySCF's, by up to 0.6 eV, and some metals' were off by as large a share or more. A small shift whose initial- and final-state parts nearly cancel can be off by a larger one. A member with unlike atoms of an element gives the sort that its note names. Unless the quantity names an element, that atom can be of another element from one member to the next, as the one that binds comes first. Outside metals each face has its own zero, its vacuum level, so a change of binding energy between faces includes that of their potentials, and spectra wouldn't show it as it stands. Members can differ in their site and coverage, and their own records have the known errors."], "members": [{"member": "SiH3(NMe2)", "note": "1s of N in SiH3(NMe2), bonded to 2 C and Si, and to Ir of the surface; its sort is unchecked against measurements", "r²SCAN": 399.07, "RPBE": 399.17, "PBEsol": 399.26}, {"member": "SiH3(NEt2)", "note": "1s of N in SiH3(NEt2), bonded to 2 C and Si; its sort is unchecked against measurements", "r²SCAN": 398.17, "RPBE": 398.23, "PBEsol": 398.32}, {"member": "SiH3(NSi2H6)", "note": "1s of N in SiH3(NSi2H6), bonded to 3 Si, and to Ir of the surface; its sort is unchecked against measurements", "r²SCAN": 397.95, "RPBE": 397.99, "PBEsol": 398.08}], "agreement": {"margin": 0.1, "all methods": {"on_each_member's_sign": {"agree": 3, "disagree": 0}, "on_each_pair's_order": {"agree": 3, "disagree": 0}}, "RPBE against r²SCAN": {"on_each_member's_sign": {"agree": 3, "disagree": 0}, "on_each_pair's_order": {"agree": 3, "disagree": 0}, "mean_difference": 0.0667, "mean_absolute_difference_as_percent_of_the_mean_size": 0.0, "mean_absolute_difference_in_changes_between_members_as_percent_of_their_mean_size": 5.4}, "PBEsol against r²SCAN": {"on_each_member's_sign": {"agree": 3, "disagree": 0}, "on_each_pair's_order": {"agree": 3, "disagree": 0}, "mean_difference": 0.157, "mean_absolute_difference_as_percent_of_the_mean_size": 0.0, "mean_absolute_difference_in_changes_between_members_as_percent_of_their_mean_size": 5.4}}}, {"quantity": "C 1s binding energy from the Fermi level, in eV", "methods_and_checks": ["Plane-wave PAW DFT in VASP 6.6.1, as the difference of total energies with and without a core hole, corrected on a surface for the hole's periodic images. Each functional takes the same structure, which r²SCAN+rVV10 in our DFT code relaxed, mostly from a learned potential's proposal. Each element's binding energies are tied to one measured line, so the functionals' agreement on their size shows little, and it's their changes between members that test them. The runs have a frozen core, and on our test molecules r²SCAN's 2p shifts of Al, Si, P and S were on average 6 to 7% larger than all-electron PySCF's, by up to 0.6 eV, and some metals' were off by as large a share or more. A small shift whose initial- and final-state parts nearly cancel can be off by a larger one. A member with unlike atoms of an element gives the sort that its note names. Unless the quantity names an element, that atom can be of another element from one member to the next, as the one that binds comes first. Outside metals each face has its own zero, its vacuum level, so a change of binding energy between faces includes that of their potentials, and spectra wouldn't show it as it stands. Members can differ in their site and coverage, and their own records have the known errors."], "members": [{"member": "SiH3(NMe2)", "note": "1s of C in SiH3(NMe2), bonded to 3 H and N; its sort is unchecked against measurements", "r²SCAN": 285.06, "RPBE": 285.12, "PBEsol": 285.04}, {"member": "SiH3(NEt2)", "note": "1s of C in SiH3(NEt2), bonded to 2 H, N and C; the mean of 1 at 285.64 and 1 at 284.84 in r²SCAN; its sort is unchecked against measurements", "r²SCAN": 285.24, "RPBE": 285.26, "PBEsol": 285.26}], "agreement": {"margin": 0.1, "all methods": {"on_each_member's_sign": {"agree": 2, "disagree": 0}, "on_each_pair's_order": {"agree": 1, "disagree": 0}}, "RPBE against r²SCAN": {"on_each_member's_sign": {"agree": 2, "disagree": 0}, "on_each_pair's_order": {"agree": 1, "disagree": 0}, "mean_difference": 0.04, "mean_absolute_difference_as_percent_of_the_mean_size": 0.0, "mean_absolute_difference_in_changes_between_members_as_percent_of_their_mean_size": 22.2}, "PBEsol against r²SCAN": {"on_each_member's_sign": {"agree": 2, "disagree": 0}, "on_each_pair's_order": {"agree": 1, "disagree": 0}, "mean_difference": 0.0, "mean_absolute_difference_as_percent_of_the_mean_size": 0.0, "mean_absolute_difference_in_changes_between_members_as_percent_of_their_mean_size": 22.2}}}, {"quantity": "shift from the substrate's own line, of a surface atom that the species has changed, in eV", "methods_and_checks": ["Plane-wave PAW DFT in VASP 6.6.1, as the difference of total energies with and without a core hole, corrected on a surface for the hole's periodic images. Each functional takes the same structure, which r²SCAN+rVV10 in our DFT code relaxed, mostly from a learned potential's proposal. Each element's binding energies are tied to one measured line, so the functionals' agreement on their size shows little, and it's their changes between members that test them. The runs have a frozen core, and on our test molecules r²SCAN's 2p shifts of Al, Si, P and S were on average 6 to 7% larger than all-electron PySCF's, by up to 0.6 eV, and some metals' were off by as large a share or more. A small shift whose initial- and final-state parts nearly cancel can be off by a larger one. A member with unlike atoms of an element gives the sort that its note names. Unless the quantity names an element, that atom can be of another element from one member to the next, as the one that binds comes first. Outside metals each face has its own zero, its vacuum level, so a change of binding energy between faces includes that of their potentials, and spectra wouldn't show it as it stands. Members can differ in their site and coverage, and their own records have the known errors."], "members": [{"member": "SiH3(NMe2)", "note": "4f7/2 of surface Ir bonded to 9 Ir, and to N of the species; its sort is unchecked against measurements", "r²SCAN": -0.41, "RPBE": -0.42, "PBEsol": -0.4}, {"member": "SiH3(NEt2)", "note": "4f7/2 of surface Ir bonded to H and 9 Ir; its sort is unchecked against measurements", "r²SCAN": -0.49, "RPBE": -0.49, "PBEsol": -0.47}, {"member": "SiH3(NSi2H6)", "note": "4f7/2 of surface Ir bonded to 9 Ir, and to N of the species; its sort is unchecked against measurements", "r²SCAN": -0.47, "RPBE": -0.47, "PBEsol": -0.44}], "agreement": {"margin": 0.1, "all methods": {"on_each_member's_sign": {"agree": 3, "disagree": 0}, "on_each_pair's_order": {"agree": 0, "disagree": 0, "too_close_to_tell": 3}}, "RPBE against r²SCAN": {"on_each_member's_sign": {"agree": 3, "disagree": 0}, "on_each_pair's_order": {"agree": 0, "disagree": 0, "too_close_to_tell": 3}, "mean_difference": -0.00333, "mean_absolute_difference_as_percent_of_the_mean_size": 0.7, "mean_absolute_difference_in_changes_between_members_as_percent_of_their_mean_size": null}, "PBEsol against r²SCAN": {"on_each_member's_sign": {"agree": 3, "disagree": 0}, "on_each_pair's_order": {"agree": 0, "disagree": 0, "too_close_to_tell": 3}, "mean_difference": 0.02, "mean_absolute_difference_as_percent_of_the_mean_size": 4.4, "mean_absolute_difference_in_changes_between_members_as_percent_of_their_mean_size": null}}}]}